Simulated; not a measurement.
{"formula": "Ca2SiSe4", "space_group": "Pnma", "property": "point defect", "of": {"defect": "Al on Si's site"}, "method": {"name": "r²SCAN+rVV10 supercell at one k-point, searched from several starting structures in PBEsol, corrected for its size, and set against HSE06's band edges", "program": "VASP 6.6.1, with our DFT code for the band edges and the permittivity, and pydefect 0.10.1 for the correction", "known_error": "Twenty-four acceptors' levels were 0.26 eV from measured ones on average, and mostly too deep, and localised holes were up to 0.8 eV too deep; formation energies were 0.5 eV off for Schottky and Frenkel pairs, nearly all in halides, and a like calculation of neutral oxygen vacancies was 0.8 eV off."}, "notes": ["Charges from +1 to −1 were calculated, in a supercell of 56 atoms whose images lie 10.7 Å apart. There, at one mean-value k-point, away from Γ, VASP relaxed nine defect structures with PBEsol, and then, with r²SCAN+rVV10, the best at each charge that the defect held. A relaxation stops, often at its first step in the second functional, once it is predicted to gain under 4 meV more in the first or 8 meV in the second, and that gain is counted. One that runs out of steps may have up to 50 meV left. The size correction (after Kumagai and Oba) uses a static permittivity of 7.8 to 8.6 by axis.", "The remaining notes are on the crystal's structure and ground state.", "The gap in r²SCAN+rVV10 is typically 20 to 30% too narrow, by our tests."], "caution": "Some of these results are doubtful; see the notes after them.", "structure": {"cell": {"a": 14.038, "b": 8.527, "c": 6.521}, "sites": [["Ca", "4a", 0, 0, 0], ["Ca", "4c", 0.2275, 0.25, 0.4767], ["Si", "4c", 0.4074, 0.25, 0.9005], ["Se", "4c", 0.0586, 0.25, 0.7297], ["Se", "4c", 0.4085, 0.25, 0.2464], ["Se", "8d", 0.1702, 0.5399, 0.2606]], "relaxed_in": "r²SCAN+rVV10", "starting_structure": "a calculated one from the Materials Project"}, "values": {"host_band_gap_eV": 3.46, "stable_charges": [0, -1], "further_charges_may_be_stable": true, "transition_levels": [{"charges": "0/-1", "above_valence_band_eV": 0.72, "below_conduction_band_eV": 2.73, "kind": "hole localised at the defect"}], "formation_energy_with_fermi_level_at_valence_band_top_eV": {"+1": 1.18, "0": 1.05, "-1": 1.78}, "formation_energy_with_fermi_level_in_mid_gap_eV": 0.05, "growth_for_these_energies": {"favours_the_defect": "most", "chemical_potentials_from_elements_at_0_K_eV": {"Al": -2.56, "Si": -1.51}, "in_equilibrium_with": ["the phases into which the crystal would decompose, in its place", "elemental Se", "solid CaSe from the Materials Project", "solid SiSe₂ (structure by analogy)", "solid CaAl₂Se₄ from OQMD"]}, "unpaired_electrons": {"0": 1, "-1": 0}, "capture_of_a_carrier": {"charge_before": 0, "captures": "electron", "zero_phonon_line_eV": 2.73, "relaxation_energy_eV": 0.55, "mean_phonon_energy_meV": 26, "huang_rhys_factor": 21.3, "classical_barrier_to_nonradiative_capture_eV": 2.15, "emission_peak_if_radiative_eV": 2.18, "emission_width_at_300_K_eV": 0.41}}, "ground_state": {"method": "r²SCAN+rVV10", "program": "our DFT code", "energy_above_hull_meV_per_atom": 8, "magnetic_order": "none"}, "notes_on_the_results": {"notes": ["Aligned by the mean electrostatic potential, HSE06's valence-band top lies 0.34 eV below r²SCAN+rVV10's, and its conduction-band bottom 0.28 eV above r²SCAN+rVV10's, whose gap is 2.84 eV with the supercell's settings. Unless it is said below, a deep level stays put while those edges move, so its depth changes by that edge's shift.", "At the level (0/−1) the hole is localised on a single Se (one with 1 Al and 3 Ca neighbours). Its energy is taken from the orbital that it empties, in the distorted cell with that orbital filled, since r²SCAN would spread it out, and moves with the valence-band top from r²SCAN to HSE06. It isn't known whether the defect can turn positive, since no starting structure put a second hole into the first one's distortion.", "At a charge of −1, it has 4 Se at 2.35 to 2.40 Å, where Si had 4 Se at 2.26 to 2.29 Å. At a charge of 0 the defect has the localised hole. 62% of its orbital is on one Se, with 11% on another Se nearby. The first Se's bond to Al, of 2.35 Å, lengthens by 0.04 Å, and its 3 bonds to Ca, of 2.89 Å, lengthen by between 0.09 and 0.34 Å. The Se moves 0.22 Å relative to those neighbours.", "At a charge of +1 it or the atoms near it can rearrange, but the best such structure that was found misses being stable by 0.12 eV where it comes nearest: it has 4 Se at 2.29 to 2.51 Å, where Si had 4 Se at 2.26 to 2.29 Å, and lies 0.6 Å off the site, and one Se atom has moved 0.8 Å off its site, and two Se have formed a bond of 2.45 Å.", "These energies put the crystal 8 meV per atom above its competing phases of other formulas, which is within the functional's error, so it is taken as level with them, which narrows the chemical potentials' range or fixes them.", "At a charge of 0 the defect can capture an electron from the conduction-band bottom, which frees 2.73 eV. The atoms then move, by 3.9 amu^½ Å in mass-weighted distance, and give 0.55 eV to phonons, so the emission peaks at 2.18 eV. Of that relaxation, 0.15 eV is the correction for the cell's size, mostly for the ions' polarisation beyond it. The motion and its forces are only those within the cell. By the forces that set off that motion, the phonons' mean energy is 26 meV, and so the Huang–Rhys factor is 21. That makes the band 0.28 eV wide at half its height in the cold, and 0.41 eV at 300 K. The two states' parabolas cross 2.1 eV up, which is the classical barrier to capture without light. Any error in HSE06's gap passes into these energies. Stiff modes rule the phonons' mean energy, so the Huang–Rhys factor is a lower bound. In our tests in GaN, this method's emission peaks were 0.15 to 0.9 eV too low.", "With the Fermi level less than 1.68 eV below the conduction-band bottom its energy is below zero, so it would form until it had pushed the Fermi level back.", "Only the nearest neighbours are listed, so longer bonds may be left out. HSE06 often makes so wide a gap too narrow, by a few tenths of an eV or, in the widest, by over 2 eV, so levels may lie further from one edge or both than is given, and one just inside the true gap may be missed. The edges' error also passes into the formation energies of charged states, and of those with a shallow or localised carrier.", "The remaining notes are on the crystal's structure and ground state.", "Learned potentials relaxed some other structures of this formula and put them higher, and DFT didn't calculate them, so one may still be lower."]}, "run_times": {"this_property": ["Our DFT code, r²SCAN single point (28 atoms, 12 k-points): 21 s on 4 vCPUs (AMD EPYC).", "Our DFT code, r²SCAN single point (28 atoms, 48 k-points): 18 s on 16 vCPUs (AMD EPYC).", "Our DFT code, r²SCAN single point with band energies, 3 runs (28 atoms, 12 k-points): from 12 s (bands at 12 k-points) to 42 s (bands at 80 k-points) on 16 vCPUs (AMD EPYC), summing to 78 s.", "Our DFT code, HSE06 single point with band energies (28 atoms, 18 k-points, bands at 3 k-points): 4.7 min on 32 vCPUs (AMD EPYC).", "Our DFT code, r²SCAN single point with band energies (28 atoms, 30 k-points, bands at 4 k-points): 15 s on 16 vCPUs (AMD EPYC).", "Our DFT code, r²SCAN DFPT Γ-point phonons, permittivity and Born charges with their ground state (28 atoms, 24 k-points, further k-points of its own for the field's response): 3.1 min on 16 vCPUs (AMD EPYC).", "pydefect, finite-size charge corrections, 15 runs: 2 to 4 s each on 4 vCPUs (AMD EPYC), summing to 46 s.", "Its runs, timed or not, include those on the perfect crystal, and any on an element, but not those behind its hull of competing phases."]}}